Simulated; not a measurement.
{"formula": "SrScIr4", "space_group": "F-43m", "property": "orbital make-up of the electronic states", "method": {"name": "r²SCAN, with Löwdin's projections of the states", "program": "our DFT code", "known_error": "In our tests on 61 crystals, our DFT code and VASP agreed within 0.05 eV on a centre and 1 point on a share nine times in ten, but another choice of orbitals often changes a share by 10 to 60% of itself, and typically moves a centre by 0.1 eV, or by 0.3 for an early metal's d and 0.7 for a metal's p."}, "notes": ["Our DFT code projects the states on free atoms' orbitals, made orthogonal by Löwdin's method, and our own script averages over energy, so counts and shares are approximate.", "A shell's centre is the mean energy of the middle 80% of its filled states, over all its element's atoms, and its marks are the means around their 10% and 90% points. Its count includes its share of the bonds, so a formally empty shell has one too.", "Energies are from the Fermi level, and states are counted down to −12 eV, or −17 for Sc 3d. A shell may have gaps between its marks, so its centre is a mean and needn't be a level. Weight in a distant band can pull a mark far out, and the centre too.", "Densities of states are of both spins, and are converged to about 5%, except beside narrow peaks and in dips. Those at the Fermi level are averaged over about 0.1 eV, so beside a steep edge they take in its tail.", "The rest of the states lies in shells that aren't named, such as most elements' outer s, or in no orbital, as between the atoms. Most metals' empty p shells aren't projected on, so their neighbours' counts and shares take in part of that weight.", "The empty d shell of Sr is projected on for the shares, and not for the counts.", "The d shells of Sr and Sc are wide enough to take in part of the neighbours' states, so their weight in the filled states and at the Fermi level can be too high.", "These states are calculated without spin–orbit coupling, which would split Ir 5d."], "values": {"filled_shells": {"Sc 3d": {"electrons_per_atom": 1.8, "centre_eV": -2.42, "lower_mark_eV": -5.0, "upper_mark_eV": -0.7}, "Ir 5d": {"electrons_per_atom": 8.1, "centre_eV": -2.86, "lower_mark_eV": -5.2, "upper_mark_eV": -0.6}}, "states_at_the_fermi_level_per_eV_per_atom": 0.93, "mean_states_per_eV_per_atom_in_ranges_from_the_fermi_level": {"−1.5 to 0 eV": 1.1, "−0.3 to 0 eV": 1.01, "0 to 0.3 eV": 0.61, "0 to 1.5 eV": 0.67}, "shares_at_the_fermi_level_percent": {"Ir 5d": 88, "Sc 3d": 6, "Sr 4d": 2, "the rest": 4}, "states_at_the_fermi_level_per_eV_per_atom_of_its_element": {"Sr 4d": 0.14, "Sc 3d": 0.31, "Ir 5d": 1.22}}, "structure": {"cell": {"a": 7.528}, "sites": [["Sr", "4a", 0, 0, 0], ["Sc", "4c", 0.25, 0.25, 0.25], ["Ir", "16e", 0.6247, 0.6247, 0.6247]], "relaxed_in": "r²SCAN", "starting_structure": "a calculated one from the Alexandria database"}, "ground_state": {"method": "r²SCAN", "program": "our DFT code", "energy_above_hull_meV_per_atom": 112, "magnetic_order": "none"}, "notes_on_the_results": {"notes": ["Within 1.5 eV of the Fermi level the density of states, per eV and atom and averaged over about 0.1 eV, is highest (1.65) at −0.75 eV. Within 1.5 eV of the Fermi level it is lowest (0.35) at +0.40 eV."]}, "run_times": {"this_property": ["Our DFT code, r²SCAN single point with density of states, 2 runs (6 atoms, 8×8×8 k-mesh, 15×15×15 k-mesh for the density of states): 42 to 49 s each on 4 vCPUs (Intel Xeon).", "Of these, the runs added for the analysis of the shells (methods run: r²SCAN) used 3.3 vCPU-minutes.", "Of these, the runs added for the analysis of the Fermi level (methods run: r²SCAN) used 2.8 vCPU-minutes.", "A calculation may also rest on runs that weren't added for it."]}}